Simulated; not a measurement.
{"formula": "Ag5Br4F", "space_group": "R3m", "property": "orbital make-up of the electronic states", "method": {"name": "r²SCAN+rVV10, with Löwdin's projections of the states", "program": "our DFT code", "known_error": "In our tests on 61 crystals, our DFT code and VASP agreed within 0.05 eV on a centre and 1 point on a share nine times in ten, but another choice of orbitals often changes a share by 10 to 60% of itself, and typically moves a centre by 0.1 eV, or by 0.3 for an early metal's d and 0.7 for a metal's p."}, "notes": ["Our DFT code projects the states on free atoms' orbitals, made orthogonal by Löwdin's method, and our own script averages over energy, so counts and shares are approximate.", "A shell's centre is the mean energy of the middle 80% of its filled states, over all its element's atoms, and its marks are the means around their 10% and 90% points. Its count includes its share of the bonds, so a formally empty shell has one too.", "What a shell has below the lowest energy that is counted, as in the 2s bands of N, O and F, is left out, so its count can be short.", "Energies are from the valence-band top, and states are counted down to −12 eV. A shell may have gaps between its marks, so its centre is a mean and needn't be a level. Weight in a distant band can pull a mark far out, and the centre too.", "The shares of the highest filled and the lowest empty state are means over any states that are degenerate with them. Those within 0.3 eV can differ, since a flatter band nearby can outweigh that state.", "These states are calculated without spin–orbit coupling, which would split Br 4p.", "The remaining notes are on the crystal's structure and ground state.", "r²SCAN+rVV10 puts Cu's and Ag's filled d levels too high, so such a compound's gap is typically 1 to 2 eV too narrow, and can close."], "caution": "Some of these results are doubtful; see the notes after them.", "structure": {"cell": {"a": 4.204, "c": 51.926}, "sites": [["Ag", "3a", 0, 0, 0], ["Ag", "3a", 0, 0, 0.1873], ["Ag", "3a", 0, 0, 0.3753], ["Ag", "3a", 0, 0, 0.5934], ["Ag", "3a", 0, 0, 0.7812], ["Br", "3a", 0, 0, 0.1362], ["Br", "3a", 0, 0, 0.5423], ["Br", "3a", 0, 0, 0.7302], ["Br", "3a", 0, 0, 0.948], ["F", "3a", 0, 0, 0.3325]], "relaxed_in": "r²SCAN+rVV10", "starting_structure": "a calculated one from the Alexandria database"}, "values": {"filled_shells": {"Ag 4d": {"electrons_per_atom": 9.9, "centre_eV": -2.63, "lower_mark_eV": -4.4, "upper_mark_eV": -1.2}, "Br 4p": {"electrons_per_atom": 5.5, "centre_eV": -3.21, "lower_mark_eV": -4.8, "upper_mark_eV": -0.8}, "F 2p": {"electrons_per_atom": 5.7, "centre_eV": -4.16, "lower_mark_eV": -5.0, "upper_mark_eV": -1.5}}, "shares_within_0.3_eV_of_the_valence_band_top_percent": {"Br 4p": 56, "Ag 4d": 42, "the rest": 2}, "shares_within_0.3_eV_of_the_conduction_band_bottom_percent": {"Br 4p": 15, "F 2p": 5, "Ag 4d": 4, "the rest": 76}, "shares_of_the_highest_filled_state_percent": {"Br 4p": 59, "Ag 4d": 40}, "shares_of_the_lowest_empty_state_percent": {"Br 4p": 6, "F 2p": 4, "Ag 4d": 2, "the rest": 88}}, "ground_state": {"method": "r²SCAN+rVV10", "program": "our DFT code", "energy_above_hull_meV_per_atom": 115, "magnetic_order": "none"}, "notes_on_the_results": {"notes": ["The rest of the states lies in shells that aren't named, such as most elements' outer s, or in no orbital, as between the atoms. At the conduction-band bottom it is so large that the named shells are a poor description. Most metals' empty p shells aren't projected on, so their neighbours' counts and shares take in part of that weight.", "The remaining notes are on the crystal's structure and ground state.", "The crystal's relaxation moved far from the starting structure."]}, "run_times": {"this_property": ["Our DFT code, r²SCAN+rVV10 single point with density of states (10 atoms, 8×8×8 k-mesh, 15×15×15 k-mesh for the density of states): 98 s on 16 vCPUs (Intel Xeon)."]}}